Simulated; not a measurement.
{"formula": "Mg2AlSi2", "space_group": "P-1", "property": "Bader charges", "method": {"name": "r²SCAN, with Bader's analysis of the density", "program": "our DFT code", "known_error": "In our tests on over 100 crystals, our DFT code's and VASP's mean charges of an element differed by 0.01 e in the median, and by about 0.3 e at most, in perchlorates, where our DFT code's match a calculation with all the electrons."}, "notes": ["Sites are numbered by element in the order of the structure's list, and are given only where an element's atoms differ by 0.05 e or more.", "A Bader charge is not an oxidation state: in a salt it's usually smaller, and in an alloy it also counts how the atoms share the space.", "Our own script averages the atoms' charges, and gives any maximum of the density on a bond between two like atoms of a non-metal or metalloid to those atoms.", "Electrons between the atoms, as in an electride, count as an atom's unless the density has a maximum there."], "structure": {"cell": {"a": 4.278, "b": 5.548, "c": 8.394, "alpha": 87.6, "beta": 76.73, "gamma": 70.48}, "sites": [["Mg", "2i", 0.1278, 0.2037, 0.0893], ["Mg", "2i", 0.3349, 0.1591, 0.7015], ["Al", "2i", 0.3382, 0.436, 0.3724], ["Si", "2i", 0.0728, 0.8109, 0.5775], ["Si", "2i", 0.3308, 0.6645, 0.104]], "relaxed_in": "r²SCAN", "starting_structure": "a calculated one from the Alexandria database"}, "values": {"mean_charges_e": {"Mg": 1.56, "Al": 1.49, "Si": -2.3}, "charges_of_unlike_sites_e": {"Si1": -2.34, "Si2": -2.27}, "mean_basin_volumes_Å3": {"Mg": 6.9, "Al": 10.1, "Si": 33.7}}, "ground_state": {"method": "r²SCAN", "program": "our DFT code", "energy_above_hull_meV_per_atom": 121, "magnetic_order": "none"}, "run_times": {"this_property": ["Our DFT code, r²SCAN single point with Bader charges (10 atoms, 540 k-points): 17 s on 16 vCPUs (AMD EPYC)."]}}